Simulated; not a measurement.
{"formula": "HoYCr2O8", "space_group": "F222", "property": "band gap", "method": {"name": "HSE06, without phonons or spin–orbit coupling", "program": "our DFT code", "known_error": "In our tests on 44 magnetic insulators of 3d metals, HSE06 missed the measured gap, mostly an edge of absorption, by 0.7 eV on average, and was usually too wide."}, "notes": ["The least direct gap is taken within one spin.", "HSE06's band edges were sought on its k-mesh, at points where the ground state's bands lie at or near their edges, and where its own levels pointed to a narrower gap. So a place that symmetry doesn't fix is usually taken from those bands, and is only rough.", "Real 4f levels can lie within the gap, and absorb light below it.", "HSE06 can hold up moments and open a false gap in a compound that is really a metal, as many with one d electron or a mixed valence are.", "Coordinates of k are in the reciprocal axes of the conventional cell.", "The remaining notes are on the crystal's structure and ground state.", "Ho is calculated as trivalent, with its 4f electrons held in the core, so their moment and levels are left out. Its PAW file is pslibrary's, regenerated with an added f projector that was set by agreement with VASP.", "r²SCAN+U can choose the wrong magnetic order, or give one to a crystal that really has none.", "With a U, an order of the d orbitals can distort a crystal far more than it really does."], "structure": {"cell": {"a": 6.228, "b": 10.021, "c": 10.044}, "sites": [["Ho", "4a", 0, 0, 0], ["Y", "4d", 0.25, 0.25, 0.75], ["Cr", "4b", 0, 0, 0.5], ["Cr", "4c", 0.25, 0.25, 0.25], ["O", "16k", 0.0765, 0.1603, 0.1558], ["O", "16k", 0.1752, 0.0939, 0.5886]], "relaxed_in": "r²SCAN+U (U = 1 eV on Cr)", "starting_structure": "a calculated one from the Alexandria database"}, "values": {"band_gap_eV": 1.97, "gap_type": "indirect", "valence_top_at": "near k = (0.44, 0.96, 0)", "conduction_bottom_at": "Γ", "least_direct_gap_eV": 2.31, "least_direct_gap_at": "near k = (0, 0, 0.35)", "sizes_of_the_largest_moments_within_atomic_spheres_μB": {"Cr": 0.79}}, "ground_state": {"method": "r²SCAN+U", "program": "our DFT code", "energy_above_hull_meV_per_atom": 1, "band_gap_eV": 0.38, "magnetic_order_without_4f_moments": "ferromagnetic"}, "notes_on_the_results": {"notes": ["Both edges belong to the majority spin.", "The remaining notes are on the crystal's structure and ground state.", "The crystal's structure is within 0.1 Å of space group I-4m2.", "The crystal's relaxation began in space group I-4m2 with 12 atoms in the primitive cell, and didn't keep that symmetry."]}, "run_times": {"this_property": ["Our DFT code, HSE06 single point with band energies (12 atoms, 45 k-points, bands at 10 k-points, spin-polarised): 2.2 min on 16 vCPUs (AMD EPYC)."]}}